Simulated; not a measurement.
{"formula": "TmScO2Te", "space_group": "P2_1/m", "property": "refractive index and optical absorption", "method": {"name": "r²SCAN by independent particles, moved to HSE06's gap, without excitons, local fields, phonons or spin–orbit coupling", "program": "our DFT code", "known_error": "We have no test with 4f electrons held in the core, and in our tests on 54 other crystals with direct gaps over 1.2 eV, it missed the refractive index measured below the gap by 3% on average."}, "notes": ["If p, d or f levels of Te form a band edge, spin–orbit coupling mixes them, which can brighten a weak or forbidden transition, though not one that parity forbids, and can shrink the spread between polarisations. The 4f electrons of Tm are held in the core, so every transition from or to them is missing, and the real crystal can absorb light below these onsets.", "The onsets share the error of HSE06's gap. In our tests on six semiconductors with 4f electrons in the core, HSE06's gap was narrower than the measured one, mostly an edge of absorption, by 0.35 eV on average and by up to 0.6.", "The remaining notes are on the crystal's structure and ground state.", "Tm is calculated as trivalent, with its 4f electrons held in the core, so their moment and levels are left out. Its PAW file is pslibrary's, regenerated with an added f projector that was set by agreement with VASP.", "Tm's empty 4f level may really lie below the conduction band, and narrow the gap.", "The gap in r²SCAN is typically 20 to 30% too narrow, by our tests.", "With spin–orbit coupling a gap in r²SCAN is usually too narrow, so it needn't be nearer the real one than the gap without.", "The ground state's values with spin–orbit coupling are our DFT code's without it, plus the changes that VASP finds in r²SCAN, since our DFT code can't add it with our PAW files that hold 4f electrons in the core."], "caution": "Some of these results are doubtful; see the notes after them.", "values": {"refractive_index_at_long_wavelengths": 2.44, "electronic_permittivity": 5.96, "refractive_index_at_589_nm": 2.59, "refractive_index_at_589_nm_by_polarisation": {"perpendicular to the bc plane": 2.5, "along b": 2.54, "along c": 2.71}, "birefringence_at_long_wavelengths": 0.155, "birefringence_at_589_nm": 0.203, "abbe_number": null, "onset_of_direct_absorption_at_1_per_μm_eV": 3.21, "onset_above_band_gap_eV": 1.1, "onset_of_direct_absorption_at_10_per_μm_eV": 3.86, "direct_absorption_at_589_nm_per_μm": 0, "efficiency_of_an_ideal_solar_cell_0.5_μm_thick_by_direct_absorption_percent": 1.9}, "structure": {"cell": {"a": 6.556, "b": 3.947, "c": 7.372, "beta": 107.6}, "sites": [["Tm", "2e", 0.1721, 0.25, 0.4249], ["Sc", "2e", 0.1462, 0.25, 0.9128], ["O", "2e", 0.9805, 0.25, 0.6275], ["O", "2e", 0.9848, 0.25, 0.1134], ["Te", "2e", 0.5423, 0.25, 0.2489]], "relaxed_in": "r²SCAN", "starting_structure": "a calculated one from the Alexandria database"}, "ground_state": {"method": "r²SCAN", "program": "our DFT code", "energy_above_hull_meV_per_atom": 0, "magnetic_order_without_4f_moments": "none"}, "notes_on_the_results": {"notes": ["Every transition is moved up by 0.67 eV, which makes the least direct gap 2.98 eV, as in HSE06. The band gap in HSE06 is 2.11 eV, and without phonons nothing is absorbed between the two.", "The transition across r²SCAN's least direct gap, at Γ, is weak: its Kane energy 2|p|²/m is 0.11 eV, as a mean over polarisations. The first transition at that point whose mean Kane energy is 1 eV or more lies 0.94 eV higher.", "Some polarisation reaches 1 per μm at 3.08 eV, and at 3.52 eV all of them do, a spread of 0.44 eV. The first polarisation lies nearly perpendicular to the bc plane and the last at 4° from c, 81° apart.", "Up to 10 eV, the mean ε₂, smoothed by 0.1 eV, has peaks of 8.4 at 4.2 eV, 7.2 at 6.8 eV and 5.6 at 9.0 eV.", "The mean index rises by 0.1241 from 656 to 486 nm, for an Abbe number of 12.8, which doesn't count, since with phonons the crystal would absorb some of that light across its indirect gap.", "Sunlight (AM1.5G) offers 12.3 mA/cm² above the band gap of 2.11 eV, of which a film 500 nm thick on a mirror, with no reflection at its front, absorbs 1.2 by direct transitions. With only the radiative loss of a perfect absorber with that gap, a film's efficiency would be 1.9%. With so indirect a gap a real film also absorbs with a phonon's help, as silicon does, and could be far more efficient.", "Spin–orbit coupling, which is left out, narrows the least direct gap by an estimated 0.10 eV, and may move the onsets by as much.", "The remaining notes are on the crystal's structure and ground state.", "The ground state's band edges weren't searched for again with spin–orbit coupling, so its gap with that may be too wide."]}, "run_times": {"this_property": ["Our DFT code, HSE06 single point with band energies (10 atoms, 50 k-points, bands at 7 k-points): 1.8 min on 16 vCPUs (Intel Xeon).", "Our DFT code, r²SCAN single point with independent-particle optics (10 atoms, 96 k-points, 48-point k-mesh for the optics, 107 bands, k·p interpolation between the k-points): 92 s on 4 vCPUs (Intel Xeon).", "Our DFT code, r²SCAN single point with independent-particle optics (10 atoms, 96 k-points, 1 k-point for the optics, 37 empty bands): 32 s on 4 vCPUs (Intel Xeon).", "Together these used 37 vCPU-minutes."]}}